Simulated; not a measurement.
{"formula": "YHf4Ru5", "space_group": "P4/mmm", "property": "Bader charges", "method": {"name": "r²SCAN, with Bader's analysis of the density", "program": "our DFT code", "known_error": "In our tests on over 100 crystals, our DFT code's and VASP's mean charges of an element differed by 0.01 e in the median, and by about 0.3 e at most, in perchlorates, where our DFT code's match a calculation with all the electrons."}, "notes": ["Sites are numbered by element in the order of the structure's list, and are given only where an element's atoms differ by 0.05 e or more.", "A Bader charge is not an oxidation state: in a salt it's usually smaller, and in an alloy it also counts how the atoms share the space.", "Our own script averages the atoms' charges, and gives any maximum of the density on a bond between two like atoms of a non-metal or metalloid to those atoms.", "Electrons between the atoms, as in an electride, count as an atom's unless the density has a maximum there.", "The values leave out spin–orbit coupling."], "values": {"mean_charges_e": {"Y": 1.51, "Hf": 1.59, "Ru": -1.57}, "charges_of_unlike_sites_e": {"Ru1": -1.55, "Ru2": -1.62, "Ru3": -1.53}, "mean_basin_volumes_Å3": {"Y": 14.1, "Hf": 12.9, "Ru": 21.7}}, "structure": {"cell": {"a": 3.253, "c": 16.431}, "sites": [["Y", "1a", 0, 0, 0], ["Hf", "2g", 0, 0, 0.2039], ["Hf", "2g", 0, 0, 0.4015], ["Ru", "1d", 0.5, 0.5, 0.5], ["Ru", "2h", 0.5, 0.5, 0.1137], ["Ru", "2h", 0.5, 0.5, 0.306]], "relaxed_in": "r²SCAN", "starting_structure": "a calculated one from the Open Quantum Materials Database"}, "ground_state": {"method": "r²SCAN", "program": "our DFT code", "energy_above_hull_meV_per_atom": 0, "magnetic_order": "none"}, "run_times": {"this_property": ["Our DFT code, r²SCAN single point with Bader charges (10 atoms, 484 k-points): 24 s on 4 vCPUs (AMD EPYC)."]}}